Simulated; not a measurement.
{"material": "amorphous Hf₈₀Mg₁₂Sr₈ oxynitride with 6% N", "nominal_atomic_percent": {"Hf": 29.12, "Mg": 4.37, "N": 3.82, "O": 59.79, "Sr": 2.91}, "how_its_cells_were_made": "The learned potential PET-MAD-S 1.6 cooled 6 melts of about 102 atoms (starting temperature 4300 to 4500 K) at 95 to 99 K/ps, with its pressure corrected to DFT's, to 45% of their starting temperature, and then to 300 K in a few ps. VASP, in r²SCAN+rVV10 without spin, then relaxed each glass's atoms and volume at 0 K. Springs kept the hot anions from pairing. So fast a quench leaves more disorder than a real glass has, and the composition may really crystallise or unmix.", "cell": "Number 5 of 6. One cell's values scatter about the glass's.", "atoms_in_the_cell": {"Hf": 30, "Mg": 5, "N": 4, "O": 62, "Sr": 3}, "structure": {"method": "A learned potential's quench, last relaxed in r²SCAN+rVV10 by our DFT code.", "cubic_cell_side_angstrom": 11.084, "positions_angstrom": {"Hf": [[6.19, 1.36, 4.46], [5.9, 5.49, 10.91], [2.01, 1.83, 4.01], [1.31, 7.24, 6.72], [5.71, 6.09, 3.21], [3.87, 1.81, 6.87], [0.33, 4.98, 9.29], [3.53, 10.25, 10.57], [9.93, 2.69, 3.63], [3.21, 4.91, 4.89], [9.37, 6.29, 4.88], [4.2, 7.81, 8.65], [8.46, 5.04, 2.01], [5.2, 2.3, 9.94], [1.86, 10.4, 7.28], [4.12, 0.41, 2.21], [0.74, 8.82, 10.04], [8.82, 3.23, 10.21], [8.87, 6.81, 10.24], [9.61, 9.75, 7.79], [7.17, 7.19, 7.45], [7.54, 1.55, 1.56], [5.91, 4.47, 6.8], [6.2, 9.08, 2.01], [10.7, 10.3, 4.88], [3.44, 4.6, 8.94], [7.09, 9.35, 4.97], [0.12, 2.02, 6.64], [8.35, 10.5, 10.47], [9.74, 8.45, 2.1]], "Mg": [[1.18, 10.27, 2.07], [7.45, 1.44, 7.39], [5.73, 10.46, 7.72], [4.58, 3.53, 1.97], [9.35, 4.24, 7.26]], "N": [[2.87, 8.45, 7.38], [10.87, 0.09, 7.11], [5.65, 10.57, 3.56], [2.01, 1.38, 6.34]], "O": [[5.78, 7.09, 1.26], [10.7, 3.59, 10.64], [0.21, 3.58, 7.88], [6.82, 0.11, 5.94], [4.17, 6.23, 10.02], [4.35, 9.59, 1.3], [5.22, 6.4, 7.49], [4.47, 3.93, 0.03], [0.01, 1.18, 4.65], [1.96, 5.82, 8.06], [5.63, 8.0, 3.81], [1.99, 4.63, 10.4], [7.87, 10.7, 8.53], [3.37, 2.55, 8.92], [9.71, 3.07, 5.65], [3.77, 5.24, 2.87], [9.54, 6.55, 1.24], [4.2, 1.93, 4.79], [7.73, 5.32, 6.76], [1.92, 10.54, 9.29], [5.64, 1.29, 8.29], [8.6, 2.65, 8.36], [1.17, 9.27, 5.51], [10.6, 6.15, 6.43], [0.48, 8.7, 1.01], [9.84, 4.73, 3.54], [6.32, 4.65, 1.85], [6.07, 8.78, 6.75], [5.62, 4.17, 8.88], [8.89, 3.11, 1.74], [2.54, 10.91, 3.45], [10.19, 10.04, 9.82], [3.91, 10.86, 6.9], [0.51, 2.3, 2.58], [0.31, 8.67, 7.96], [5.02, 9.51, 9.33], [7.99, 9.03, 3.06], [5.73, 1.93, 2.43], [2.45, 6.67, 5.15], [7.01, 10.74, 0.96], [10.31, 7.66, 3.86], [8.5, 8.66, 0.31], [2.28, 0.04, 0.81], [4.56, 0.88, 0.09], [6.4, 2.67, 6.12], [8.12, 1.52, 3.57], [9.02, 9.8, 5.76], [5.31, 5.13, 4.95], [10.52, 10.22, 2.89], [3.14, 2.25, 2.32], [7.68, 6.03, 3.57], [7.97, 7.57, 5.61], [9.36, 5.15, 9.06], [2.73, 8.33, 10.35], [6.92, 2.59, 10.96], [7.95, 5.04, 11.04], [1.72, 3.69, 4.7], [11.03, 6.93, 10.03], [3.8, 4.05, 6.79], [8.76, 7.95, 8.46], [6.86, 6.8, 9.59], [9.0, 1.16, 0.01]], "Sr": [[1.53, 2.35, 0.36], [3.71, 9.08, 4.97], [2.54, 6.45, 0.86]]}}, "density": {"method": "The volume that VASP's r²SCAN+rVV10 gave after the learned potential's quench.", "known_error": "It was 4% from the measured density (root mean square) in 45 oxide glasses and dense films.", "g_per_cm3": 8.28}, "thermal_conductivity": {"method": "Calculated by the harmonic theory of Allen and Feldman, in r²SCAN+rVV10 without spin, by our plane-wave PAW DFT code. That relaxed the cell's atoms again at its volume, to 0.003 eV/Å, and found its force constants by perturbation theory, at 500 eV and Γ. They were interpolated to 4×4×4 wavevectors, with the long-ranged forces of the Born charges. A mode's diffusivity sums its couplings to the others by the heat flux, and we gave that sum's delta function a Gaussian's standard deviation of 1.1 meV, which is four spacings of the lower half of the modes. The modes have Bose–Einstein statistics, and the structure is frozen at every temperature. Anharmonicity, the long free paths of sound waves, any electrons' heat and a film's interfaces are left out.", "known_error": "It usually reads low, and it failed its check on films. For about 55 bulk oxide glasses at room temperature, it gave a median 0.8 of the measured value, and 0.65 to 1.1 for eight in ten. About a quarter of those were measured as diffusivities, which we multiplied by our own heat capacities. For 19 oxide and nitride films the median was 0.8 too, but that range was 0.5 to 1.6, and it predicted the changes between one laboratory's films no better than assuming none. In–Zn and In–Ga–Zn oxides read 0.45 to 0.75, and no oxide of Hf or Zr could be checked. Other temperatures are nearly unchecked, and the cold values can be much lower still, as Si₃N₄'s was at 100 K.", "at_300_k_w_per_m_k": 0.753, "along_x_y_and_z_at_300_k_w_per_m_k": [0.709, 0.782, 0.77], "by_temperature_w_per_m_k": {"100 K": 0.372, "150 K": 0.51, "200 K": 0.618, "250 K": 0.697, "300 K": 0.753, "400 K": 0.824, "500 K": 0.863, "600 K": 0.887}}, "dielectric_response": {"method": "Perturbation theory in r²SCAN+rVV10 by our DFT code, on a shifted 2×2×2 mesh, with the ions' part from the harmonic modes at Γ. One soft mode can dominate that part in a cell.", "known_error": "These weren't themselves checked against measurements. In 356 oxide cells both constants were a median 2% above those of a method in VASP, whose static constant erred by about 25% against measured oxides. That one was 1.6 to 1.8 times too high for five of nine films with much La or Zr, and only 0.4 to 0.6 of the four highest measured constants, those of Nb₂O₅, SrTa₂O₆, LaLuO₃ and a bismuth borate.", "electronic_dielectric_constant": 4.14, "static_dielectric_constant": 17.6, "mean_born_charges_e": {"Hf": 4.8, "Mg": 2.18, "N": -3.03, "O": -2.43, "Sr": 2.62}}, "run_times": ["r²SCAN+rVV10 relaxation, perturbation theory with a field and Allen–Feldman sums in our DFT code (104 atoms): 986 s on 16 vCPUs (AMD EPYC)."]}